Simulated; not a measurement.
{"formula": "SrLaON", "space_group": "Pbcm", "property": "orbital make-up of the electronic states", "method": {"name": "r²SCAN, with Löwdin's projections of the states", "program": "our DFT code", "known_error": "In our tests on 61 crystals, our DFT code and VASP agreed within 0.05 eV on a centre and 1 point on a share nine times in ten, but another choice of orbitals often changes a share by 10 to 60% of itself, and typically moves a centre by 0.1 eV, or by 0.3 for an early metal's d and 0.7 for a metal's p."}, "notes": ["Our DFT code projects the states on free atoms' orbitals, made orthogonal by Löwdin's method, and our own script averages over energy, so counts and shares are approximate.", "A shell's centre is the mean energy of the middle 80% of its filled states, over all its element's atoms, and its marks are the means around their 10% and 90% points. Its count includes its share of the bonds, so a formally empty shell has one too.", "What a shell has below the lowest energy that is counted, as in the 2s bands of N, O and F, is left out, so its count can be short.", "Energies are from the valence-band top, and states are counted down to −12 eV. A shell may have gaps between its marks, so its centre is a mean and needn't be a level. Weight in a distant band can pull a mark far out, and the centre too.", "The shares of the highest filled and the lowest empty state are means over any states that are degenerate with them. Those within 0.3 eV can differ, since a flatter band nearby can outweigh that state.", "The rest of the states lies in shells that aren't named, such as most elements' outer s, or in no orbital, as between the atoms. At the lowest empty state it is so large that the named shells are a poor description. Most metals' empty p shells aren't projected on, so their neighbours' counts and shares take in part of that weight.", "The empty d shell of Sr is projected on for the shares, and not for the counts.", "The d shells of Sr and La are wide enough to take in part of the neighbours' states, so their weight in the filled states can be too high.", "The f shell of La is empty in the free atom, so its count is mixed in from other states, and its weight in the filled states depends much on the projection.", "r²SCAN puts the empty f levels of La too low, so their share of the lowest empty states can be too high.", "The remaining notes are on the crystal's structure and ground state.", "The crystal's relaxation began in space group Pca2_1 with 16 atoms in the primitive cell, and ended within 0.03 Å of the higher symmetry of space group Pbcm.", "The gap in r²SCAN is typically 20 to 30% too narrow, by our tests."], "values": {"filled_shells": {"La 5d": {"electrons_per_atom": 1.6, "centre_eV": -2.03, "lower_mark_eV": -8.1, "upper_mark_eV": -0.7}, "La 4f": {"electrons_per_atom": 0.2, "centre_eV": -1.39, "lower_mark_eV": -5.3, "upper_mark_eV": -0.5}, "O 2p": {"electrons_per_atom": 5.2, "centre_eV": -2.95, "lower_mark_eV": -3.4, "upper_mark_eV": -2.5}, "N 2p": {"electrons_per_atom": 4.1, "centre_eV": -1.13, "lower_mark_eV": -1.9, "upper_mark_eV": -0.5}}, "shares_within_0.3_eV_of_the_valence_band_top_percent": {"N 2p": 74, "La 5d": 11, "Sr 4d": 3, "La 4f": 2, "O 2p": 1, "the rest": 9}, "shares_within_0.3_eV_of_the_conduction_band_bottom_percent": {"La 5d": 51, "Sr 4d": 21, "La 4f": 4, "N 2p": 2, "O 2p": 1, "the rest": 22}, "shares_of_the_highest_filled_state_percent": {"N 2p": 76, "La 5d": 11, "O 2p": 1, "La 4f": 1, "Sr 4d": 1, "the rest": 10}, "shares_of_the_lowest_empty_state_percent": {"La 4f": 7, "La 5d": 6, "Sr 4d": 1, "the rest": 85}}, "structure": {"cell": {"a": 8.695, "b": 7.348, "c": 5.251}, "sites": [["Sr", "4d", 0.1231, 0.0837, 0.25], ["La", "4d", 0.3729, 0.5777, 0.25], ["O", "4d", 0.1243, 0.4193, 0.25], ["N", "4d", 0.3827, 0.9103, 0.25]], "relaxed_in": "r²SCAN", "starting_structure": "a calculated one from the Open Quantum Materials Database"}, "ground_state": {"method": "r²SCAN", "program": "our DFT code", "energy_above_hull_meV_per_atom": 74, "magnetic_order": "none"}, "run_times": {"this_property": ["Our DFT code, r²SCAN single point with density of states, 2 runs (16 atoms, 60 k-points, 616-point k-mesh for the density of states): 29 to 33 s each on 16 vCPUs (AMD EPYC).", "Of these, the runs added for the analysis of the shells (methods run: r²SCAN) used 7.7 vCPU-minutes.", "Of these, the runs added for the analysis of the band edges (methods run: r²SCAN) used 8.8 vCPU-minutes.", "A calculation may also rest on runs that weren't added for it."]}}